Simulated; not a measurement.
{"formula": "Rb2Se5", "space_group": "P2_12_12_1", "property": "surface energy and band edges", "of": {"face": "(1 0 1)", "termination": "Se, with Se at 0.24 Å, Se at 0.47 Å and RbSe at 0.78 Å beneath it as cut"}, "method": {"name": "r²SCAN+rVV10 on a slab, with HSE06 for the band edges that are marked so", "program": "dft", "known_error": "In our tests on ten faces, ionisation energies were on average 0.4 eV off in HSE06 and 0.8 in r²SCAN, and up to 1.1 and 1.7 too low (MgO), and seven faces' affinities 0.3 and 0.4 eV off on average, and up to 0.9 and 1.2; the surface energy is untested."}, "notes": ["The cut parts a slightly buckled plane of atoms, and a face that ends in the whole plane can have very different values.", "The cut breaks 13.1 Rb–Se (3.47 to 3.74 Å) and 1.5 Se–Se (2.39 Å) bonds per nm², for the two new faces together.", "The slab is bare and stoichiometric. A learned potential (PET-OMat) chose its cut and starting positions, from which r²SCAN+rVV10 relaxed it, with its middle held. A reconstruction may have been missed."], "caution": "Some of these results are doubtful; see the notes after them.", "values": {"surface_energy_J_per_m2": 0.26, "ionisation_energy_eV": 4.69, "electron_affinity_eV": 3.61, "ionisation_energy_hse06_eV": 5.01, "electron_affinity_hse06_eV": 3.36, "gap_at_face_eV": 1.08, "tensile_surface_stress_averaged_over_directions_N_per_m": 0.4, "outer_atoms_move_out_from_slab_middle_A": {"Se": -0.51}}, "structure": {"cell": {"a": 6.813, "b": 7.134, "c": 18.022}, "sites": [["Rb", "4a", 0.0895, 0.2448, 0.1595], ["Rb", "4a", 0.1143, 0.4152, 0.5101], ["Se", "4a", 0.0371, 0.624, 0.7958], ["Se", "4a", 0.0742, 0.747, 0.163], ["Se", "4a", 0.0781, 0.361, 0.8752], ["Se", "4a", 0.0975, 0.9212, 0.5158], ["Se", "4a", 0.2476, 0.8587, 0.8473]], "relaxed_in": "r²SCAN+rVV10", "starting_structure": "a measured one from the Crystallography Open Database", "slab": {"atoms": 84, "thickness_A": 19.1, "surface_cell": {"a": 7.13, "b": 19.27, "gamma": 90.0}}}, "ground_state": {"method": "r²SCAN+rVV10", "program": "dft", "energy_above_hull_meV_per_atom": 0, "magnetic_order": "none"}, "notes_on_the_results": {"notes": ["Relaxing forms new Se–Se bonds of 2.43 Å in place of severed ones.", "It moves Se atoms by up to 1.1 Å, so the values are of a face that has rearranged, and may no longer end as it was cut.", "The remaining notes are on the crystal's structure and ground state.", "At its size, the gap in r²SCAN+rVV10 is typically 20 to 40% too narrow, by our tests, and can be under half the real one."]}, "run_times": {"this_property": ["The learned potential PET-OMat, first guess at the structure, which DFT may not use (28 atoms): 15 s on 4 vCPUs (Intel Xeon).", "The learned potential PET-OMat, screening and relaxations of candidate slabs, 3 runs (at most 128 atoms): from 2.6 min (1 face) to 9.7 min (13 faces) on 16 vCPUs, summing to 15 min.", "r²SCAN+rVV10 relaxation in a fixed cell, 7 runs (cell with vacuum): from 30 s (28 atoms, 9 k-points, 8 steps) to 3.1 min (56 atoms, 3 k-points, 23 steps) on 16 vCPUs, summing to 11 min.", "r²SCAN+rVV10 relaxation in a fixed cell (56 atoms, 3 k-points, cell with vacuum, 12 steps): 6.0 min on 4 vCPUs (Intel Xeon 6975P-C).", "r²SCAN+rVV10 relaxation in a fixed cell (56 atoms, 3 k-points, cell with vacuum, 9 steps): 6 s on one H100 GPU.", "r²SCAN+rVV10 single point, 9 runs (cell with vacuum): from 14 s (28 atoms, 9 k-points) to 3.0 min (84 atoms, 8 k-points) on 16 vCPUs, summing to 8.1 min.", "r²SCAN+rVV10 single point, 7 runs: from 43 s (28 atoms, 18 k-points) to 5.4 min (56 atoms, 6 k-points, cell with vacuum) on 4 vCPUs, summing to 13 min.", "r²SCAN+rVV10 single point with band energies, 5 runs: from 23 s (28 atoms, 18 k-points, bands at 1 k-point) to 7.2 min (84 atoms, 8 k-points, bands at 10 k-points, cell with vacuum) on 16 vCPUs (Intel Xeon), summing to 18 min.", "r²SCAN+rVV10 single point with band energies (28 atoms, 12 k-points, bands at 1 k-point): 52 s on 4 vCPUs (Intel Xeon).", "HSE06 single point with band energies (28 atoms, 12 k-points, bands at 4 k-points): 3.5 min on 32 vCPUs (Intel Xeon).", "HSE06 single point, 4 runs (cell with vacuum): from 37 s (28 atoms, 4 k-points) to 5.4 min (56 atoms, 3 k-points) on 16 vCPUs, summing to 8.8 min.", "Together these used 20 vCPU-hours and 6 s of an H100.", "These runs were for 5 cuts of its faces together."]}}